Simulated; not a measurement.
{"formula": "Li3MnCr2Se6", "space_group": "C2/m", "property": "relaxed structure and formation energy", "method": {"name": "r²SCAN", "program": "dft", "known_error": "On magnetic metals in our tests, it missed measured formation enthalpies by 0.08 eV per atom and volumes by 2% on average. Its competing phases and elements may have used any of our builds. Put on one zero, their energies agreed within 0.13 meV per atom in nine of ten, but about one magnetic run in fifty ended in another state."}, "notes": ["A learned potential took the relaxation's first steps, and DFT finished it. No distortion of lower symmetry was looked for, except any that an order of spins or orbitals brings, so the crystal may be unstable against one.", "The hull is built from a list of measured and predicted phases of these elements, in the same method. Most of those were relaxed by a learned potential and then loosely by DFT, which in a few left the potential's cell as it was.", "In our tests the cohesive energies of 22 transition metals missed by 0.4 eV per atom on average, and a compound carries its elements' errors in proportion.", "The states at the Fermi level are averaged over about 0.1 eV.", "A label such as Li1 counts that element's sites, in the structure's order.", "Our list of phases has no other structure of this formula, so none was compared.", "Without a U, r²SCAN can turn an insulating sulfide or selenide with moments into a metal, as r²SCAN did GaV₄S₈ in our tests, though most such metals had no gap in HSE06 either.", "r²SCAN can give a metal moments that are too large, or that the real one lacks, and can choose the wrong order."], "structure": {"cell": {"a": 6.427, "b": 11.154, "c": 6.622, "beta": 109.05}, "sites": [["Li", "2a", 0, 0, 0], ["Li", "4g", 0, 0.337, 0], ["Mn", "2d", 0, 0.5, 0.5], ["Cr", "4h", 0, 0.1669, 0.5], ["Se", "4i", 0.2367, 0, 0.7258], ["Se", "8j", 0.2458, 0.3304, 0.7272]], "relaxed_in": "r²SCAN", "before_relaxation": {"source": "a calculated one from the Alexandria database", "space_group": "C2/m", "cell": {"a": 6.442, "b": 11.17, "c": 6.63, "beta": 109.06}, "sites": [["Li", "2a", 0, 0, 0], ["Li", "4g", 0, 0.3372, 0], ["Mn", "2d", 0, 0.5, 0.5], ["Cr", "4h", 0, 0.1669, 0.5], ["Se", "4i", 0.2372, 0, 0.725], ["Se", "8j", 0.2449, 0.3309, 0.7263]]}}, "values": {"formation_energy_eV_per_atom": -1.062, "energy_above_hull_meV_per_atom": 25, "cohesive_energy_eV_per_atom": 3.57, "band_gap_eV": 0.0, "states_at_fermi_level_per_eV_per_atom": 0.34, "unenhanced_sommerfeld_coefficient_mJ_per_K2_per_mol_of_atoms": 0.8, "density_g_per_cm3": 4.84, "volume_Å3_per_atom": 18.69, "magnetic_order": "ferromagnetic", "kind_of_order_is_decided_in_this_method": true, "net_moment_μB_per_formula_unit": 10.0, "dimensions_of_bonding": 3, "is_polar": false, "nearest_neighbours_Å": {"Cr–Se": 2.56, "Mn–Se": 2.6, "Li–Se": 2.72}, "neighbours": {"Li1": "6 Se (2 at 2.72 and 4 at 2.75 Å) [LiSe₆ octahedron, angles 84 to 96°]", "Li2": "6 Se (2 at 2.73, 2 at 2.74 and 2 at 2.76 Å) [LiSe₆ octahedron, angles 84 to 97°]", "Mn": "6 Se at 2.60 Å [MnSe₆ octahedron, angles 87 to 93°]", "Cr": "6 Se at 2.56 Å [CrSe₆ octahedron]", "Se1": "2 Cr at 2.56 Å, 1 Mn at 2.60 Å and 3 Li (1 at 2.72 and 2 at 2.73 Å)", "Se2": "2 Cr at 2.56 Å, 1 Mn at 2.60 Å and 3 Li (1 at 2.74, 1 at 2.75 and 1 at 2.76 Å)"}, "shortest_distances_of_other_pairs_Å": {"Li–Li": 3.64, "Cr–Cr": 3.71, "Mn–Cr": 3.71, "Li–Mn": 3.78, "Li–Cr": 3.79}, "lowest_mixture_of_other_formulas": [{"formula": "LiCrSe2", "space_group": "P-3m1", "share_of_atoms": 0.667, "formation_energy_eV_per_atom": -1.118, "structure_is_by_analogy": true}, {"formula": "Li2Se", "space_group": "Fm-3m", "share_of_atoms": 0.125, "formation_energy_eV_per_atom": -1.429, "structure_is_from": "the Materials Project"}, {"formula": "MnSe2", "space_group": "P-3m1", "share_of_atoms": 0.125, "formation_energy_eV_per_atom": -0.675, "structure_is_by_analogy": true}, {"formula": "MnSe", "space_group": "F-43m", "share_of_atoms": 0.083, "formation_energy_eV_per_atom": -0.94, "structure_is_from": "the Materials Project"}], "energy_above_that_mixture_meV_per_atom": 25}, "notes_on_the_results": {"notes": ["Through its 6 Se, each Li shares edges with 6 Li, 2 Mn and 4 Cr, and corners with 2 Mn and 4 Cr. Through its 6 Se, Mn shares edges with 6 Li and 6 Cr, and corners with 6 Li. Through its 6 Se, Cr shares edges with 6 Li, 3 Mn and 3 Cr, and corners with 6 Li.", "The formation energy is relative to bcc Li, antiferromagnetic δ-Mn (lower in r²SCAN than its usual form), antiferromagnetic bcc Cr and trigonal Se.", "The MnSe₂ in the mixture lies 46 meV per atom below a measured form, which is in space group Pa-3 (COD 1010097).", "The MnSe in the mixture lies 40 meV per atom below its usual form, which is in space group Fm-3m (COD 1541251).", "Its Fermi level lies about 0.7 eV below a gap of about 0.4 eV, with 1 hole between them for every 12 atoms."]}, "run_times": {"relaxation_and_ground_state": ["The learned potential PET-OMat, first guess at the structure, which DFT may not use (12 atoms): 12 s on 4 vCPUs (AMD EPYC).", "r²SCAN single point (12 atoms, 36 k-points, spin-polarised): 9 s on 4 vCPUs (AMD EPYC).", "r²SCAN single point, 21 runs (spin-polarised): from 7 s (24 atoms, 24 k-points) to 88 s (48 atoms, 128 k-points) on 16 vCPUs, summing to 10 min.", "r²SCAN relaxation, 3 runs (spin-polarised): from 41 s (12 atoms, 192 k-points, 6 steps) to 2.2 min (24 atoms, 256 k-points, 11 steps) on 16 vCPUs, summing to 3.9 min.", "r²SCAN single point with band energies, 2 runs (12 atoms, 8×8×8 k-mesh, spin-polarised): 49 s (bands at 18 k-points) and 66 s (bands at 282 k-points) on 16 vCPUs (Intel Xeon).", "Together these used 4.3 vCPU-hours."]}}